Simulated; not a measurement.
{"formula": "Mo2N", "space_group": "Pmm2", "property": "orbital make-up of the electronic states", "method": {"name": "r²SCAN, with Löwdin's projections of the states", "program": "our DFT code", "known_error": "In our tests on 61 crystals, our DFT code and VASP agreed within 0.05 eV on a centre and 1 point on a share nine times in ten, but another choice of orbitals often changes a share by 10 to 60% of itself, and typically moves a centre by 0.1 eV, or by 0.3 for an early metal's d and 0.7 for a metal's p."}, "notes": ["Our DFT code projects the states on free atoms' orbitals, made orthogonal by Löwdin's method, and our own script averages over energy, so counts and shares are approximate.", "A shell's centre is the mean energy of the middle 80% of its filled states, over all its element's atoms, and its marks are the means around their 10% and 90% points. Its count includes its share of the bonds, so a formally empty shell has one too.", "What a shell has below the lowest energy that is counted, as in the 2s bands of N, O and F, is left out, so its count can be short.", "Energies are from the Fermi level, and states are counted down to −12 eV. A shell may have gaps between its marks, so its centre is a mean and needn't be a level. Weight in a distant band can pull a mark far out, and the centre too.", "Densities of states are of both spins, and are converged to about 5%, except beside narrow peaks and in dips. Those at the Fermi level are averaged over about 0.1 eV, so beside a steep edge they take in its tail.", "The rest of the states lies in shells that aren't named, such as most elements' outer s, or in no orbital, as between the atoms. Most metals' empty p shells aren't projected on, so their neighbours' counts and shares take in part of that weight."], "caution": "The crystal's structure or ground state is in some doubt; see the notes after the results.", "values": {"filled_shells": {"Mo 4d": {"electrons_per_atom": 4.8, "centre_eV": -3.13, "lower_mark_eV": -6.9, "upper_mark_eV": -0.8}, "N 2p": {"electrons_per_atom": 4.0, "centre_eV": -6.31, "lower_mark_eV": -7.9, "upper_mark_eV": -2.7}}, "states_at_the_fermi_level_per_eV_per_atom": 0.43, "mean_states_per_eV_per_atom_in_ranges_from_the_fermi_level": {"−1.5 to 0 eV": 0.58, "−0.3 to 0 eV": 0.47, "0 to 0.3 eV": 0.42, "0 to 1.5 eV": 0.65}, "shares_at_the_fermi_level_percent": {"Mo 4d": 89, "N 2p": 7, "the rest": 4}, "states_at_the_fermi_level_per_eV_per_atom_of_its_element": {"Mo 4d": 0.57, "N 2p": 0.096}}, "structure": {"cell": {"a": 5.78, "b": 8.379, "c": 5.933}, "sites": [["Mo", "2e", 0.2501, 0, 0], ["Mo", "2e", 0.2824, 0, 0.4957], ["Mo", "2f", 0.2478, 0.5, 0.5422], ["Mo", "2f", 0.2504, 0.5, 0.9948], ["Mo", "2g", 0, 0.2512, 0.2156], ["Mo", "2g", 0, 0.2557, 0.7661], ["Mo", "2h", 0.5, 0.2428, 0.2228], ["Mo", "2h", 0.5, 0.2485, 0.7617], ["N", "1a", 0, 0, 0.2529], ["N", "1a", 0, 0, 0.743], ["N", "1b", 0, 0.5, 0.2541], ["N", "1d", 0.5, 0.5, 0.2581], ["N", "4i", 0.2519, 0.2518, 0.4967]], "relaxed_in": "r²SCAN", "starting_structure": "a calculated one from the Open Quantum Materials Database"}, "ground_state": {"method": "r²SCAN", "program": "our DFT code", "energy_above_hull_meV_per_atom": 38, "magnetic_order": "none"}, "notes_on_the_results": {"notes": ["Within 1.5 eV of the Fermi level the density of states, per eV and atom and averaged over about 0.1 eV, is highest (0.92) at +1.30 eV. Within 1.5 eV of the Fermi level it is lowest (0.41) at +0.20 eV.", "The remaining notes are on the crystal's structure and ground state.", "Another structure of this formula, one built by analogy with a form of Tc₂N, in space group P6_3/mmc, lies 19 meV per atom below the crystal."]}, "run_times": {"this_property": ["Our DFT code, r²SCAN single point with density of states (24 atoms, 180 k-points, 1,056-point k-mesh for the density of states): 4.6 min on 16 vCPUs (Intel Xeon)."]}}